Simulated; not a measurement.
{"formula": "Ba3Rh2Au2", "space_group": "C2/m", "property": "relaxed structure and formation energy", "method": {"name": "r²SCAN", "program": "dft", "known_error": "On alloys and other crystals with few anions or none in our tests, it missed measured formation enthalpies by 0.05 eV per atom and volumes by 1.5% on average. Its competing phases and elements may have used any of our builds. Put on one zero, their energies agreed within 0.13 meV per atom in nine of ten, but about one magnetic run in fifty ended in another state."}, "notes": ["A learned potential took the relaxation's first steps, and DFT finished it. No distortion of lower symmetry was looked for, except any that an order of spins or orbitals brings, so the crystal may be unstable against one.", "In our tests the cohesive energies of 22 transition metals missed by 0.4 eV per atom on average, and a compound carries its elements' errors in proportion.", "The states at the Fermi level are averaged over about 0.1 eV.", "A label such as Ba1 counts that element's sites, in the structure's order.", "The formation energy is relative to bcc Ba, fcc Rh and fcc Au.", "Our list of phases has no other structure of this formula, so none was compared."], "caution": "Some of these results are doubtful; see the notes after them.", "structure": {"cell": {"a": 11.98, "b": 4.454, "c": 8.702, "beta": 115.21}, "sites": [["Ba", "2a", 0, 0, 0], ["Ba", "4i", 0.1835, 0, 0.6525], ["Rh", "4i", 0.2913, 0, 0.0508], ["Au", "4i", 0.4766, 0, 0.6774]], "relaxed_in": "r²SCAN", "before_relaxation": {"source": "a guess, made by putting other elements into another crystal's structure, and relaxing or resizing it with learned potentials", "space_group": "C2/m", "cell": {"a": 11.92, "b": 4.369, "c": 8.748, "beta": 115.23}, "sites": [["Ba", "2a", 0, 0, 0], ["Ba", "4i", 0.183, 0, 0.654], ["Rh", "4i", 0.2961, 0, 0.0546], ["Au", "4i", 0.4755, 0, 0.678]]}}, "values": {"formation_energy_eV_per_atom": -0.521, "energy_above_hull_meV_per_atom": 13, "cohesive_energy_eV_per_atom": 3.93, "band_gap_eV": 0.0, "states_at_fermi_level_per_eV_per_atom": 0.39, "unenhanced_sommerfeld_coefficient_mJ_per_K2_per_mol_of_atoms": 0.92, "density_g_per_cm3": 8.0, "volume_Å3_per_atom": 30.01, "magnetic_order": "antiferromagnetic", "kind_of_order_is_decided_in_this_method": false, "net_moment_μB_per_formula_unit": 0.0, "formation_energy_with_spin_orbit_eV_per_atom": -0.513, "band_gap_with_spin_orbit_eV": 0.0, "states_at_fermi_level_with_spin_orbit_per_eV_per_atom": 0.37, "dimensions_of_bonding": 3, "is_polar": false, "nearest_neighbours_Å": {"Rh–Rh": 2.44, "Rh–Au": 2.78, "Ba–Rh": 3.14}, "neighbours": {"Ba1": "6 Rh (2 at 3.33 and 4 at 3.51 Å) and 4 Au at 3.50 Å", "Ba2": "3 Rh (1 at 3.14 and 2 at 3.32 Å) and 5 Au (2 at 3.41, 1 at 3.43 and 2 at 3.49 Å)", "Rh": "2 Rh at 2.44 Å (131° apart), 1 Au at 2.78 Å and 6 Ba at 3.14 to 3.51 Å", "Au": "1 Rh at 2.78 Å, 1 Au at 3.36 Å and 7 Ba at 3.41 to 3.50 Å"}, "lowest_mixture_of_other_formulas": [{"formula": "BaAu", "space_group": "Pnma", "share_of_atoms": 0.571, "formation_energy_eV_per_atom": -0.789, "structure_is_from": "the Materials Project"}, {"formula": "BaRh2", "space_group": "P4_332", "share_of_atoms": 0.429, "formation_energy_eV_per_atom": -0.195, "structure_is_from": "our own calculations"}], "energy_above_that_mixture_meV_per_atom": 13}, "notes_on_the_results": {"notes": ["The values with spin–orbit coupling rest on a further run, with no atom moved and the spins started along c. All the others leave it out. The coupling's change in the states at the Fermi level is only rough, above all near a band's edge, since its tetrahedra aren't corrected for the bands' curvature.", "The hull is built from a list of measured and predicted phases of these elements, in the same method. Most of those were relaxed by a learned potential and then loosely by DFT, which in a few left the potential's cell as it was. Where a further search of such a phase's structure and magnetic order ended lower and lowers the hull, that result counts.", "The relaxed crystal is itself among the listed phases, one built by analogy with a form of Ba₃Rh₂Hg₂.", "The magnetic order is undecided, since the lowest states are too close to rank with confidence. DFT often gives a metal weak moments that the real one lacks, so this one's may not be real."]}, "run_times": {"relaxation_and_ground_state": ["The learned potential PET-MAD, first guess at the structure, which DFT may not use (7 atoms): 11 s on 4 vCPUs (Intel Xeon).", "r²SCAN single point, 5 runs (7 atoms): from 15 s (54 k-points, spin-polarised) to 46 s (180 k-points, spin-polarised, light settings) on 4 vCPUs (AMD EPYC), summing to 2.1 min.", "r²SCAN single point, 13 runs (spin-polarised): from 16 s to 33 s (both of those: 14 atoms, 90 k-points, light settings) on 16 vCPUs (AMD EPYC), summing to 5.0 min.", "r²SCAN relaxation (7 atoms, 200 k-points, spin-polarised, 5 steps): 18 s on 16 vCPUs (AMD EPYC).", "r²SCAN single point with band energies (14 atoms, 240 k-points, bands at 167 k-points, spin-polarised): 50 s on 16 vCPUs (AMD EPYC).", "r²SCAN single point with density of states (14 atoms, 48 k-points, 384-point k-mesh for the density of states, spin-polarised): 36 s on 16 vCPUs (AMD EPYC).", "r²SCAN+SOC single point with density of states (14 atoms, 48 k-points, 384-point k-mesh for the density of states): 2.0 min on 16 vCPUs (AMD EPYC).", "Together these used 2.5 vCPU-hours."]}}